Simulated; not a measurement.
{"material": "amorphous Sb₅₂Te₄₈", "family": "selector and phase-change alloys", "design": {"base": "Sb", "second": "Te", "second_percent": 48, "third": null, "third_percent": 0, "fourth": null, "fourth_percent": 0}, "nominal_atomic_percent": {"Sb": 52.0, "Te": 48.0}, "method": "One cell of this glass, which learned potentials quenched from the melt and DFT then relaxed. One cell's values scatter about the glass's. The melts were cooled under a load, which was chosen to bring six trial glasses near their measured densities. So fast a quench leaves more disorder than a real glass has, and the composition may really crystallise or unmix. The cells were relaxed in r²SCAN+rVV10 at one k-point, without spin, first by VASP and then more tightly by our DFT code, which moved this cell's atoms by up to 0.04 Å. The density, the neighbours, the spectrum and HSE06's levels are our DFT code's, of the cells as it left them. The moduli, the formation energy and any dielectric constant are VASP's, of the cells as VASP had left them. A cell counts as relaxed if no force is over 0.15 eV/Å. A learned potential proposes how the ions follow a strain or a field, and directions in which it slides are pinned. That can leave one cell's modulus a fifth too high. The moduli are Voigt's averages, an upper bound. Neighbours are counted within 0.4 Å of the sum of their covalent radii but not across four-membered rings, and their means are over the atoms. The mean bond length averages each kind of bond's median. The formation energy is from the elements' crystals and molecules, whose runs had their own cutoff and k-meshes, with no correction. The electrons' responses are plain r²SCAN's. The spectrum is our DFT code's, of independent electrons on a 2×2×2 mesh, with the empty bands raised by HSE06's shift. Tauc's line is fitted where α is 100,000 to 400,000 per cm. The index is at 1550 nm, from that spectrum alone. The index leaves out the defects' absorption, below the Tauc gap or under 0.25 eV in r²SCAN. A nearly gapless cell's index can be a fifth from the others'. In plain r²SCAN this cell's gap is 0.32 eV at Γ, but 0.11 eV on the spectrum's mesh, so a gap at Γ overstates its band gap.", "check_against_measurements": {"summary": "Against measurements on chalcogenide films and glasses, this method's mean error, and its root-mean-square error in a change, were: density 3% low and 4% (32 cases, and 1 with no value); Young's modulus 14% low and 20% (32 cases); index 7% high and 11% (18 cases); dielectric constant κ 4% high and 24% (8 cases, and 2 with no value); Tauc gap 22% low and 29% (27 cases). Over amorphous materials of all sorts, they were 1% high and 2% for 50 bond lengths, and 1% high and 13% for 53 coordination numbers. Between like materials the Tauc gap did no better than predicting no change. There were too few cases to judge dielectric constant κ. No formation energy or thermal conductivity was compared. The check didn't have our DFT code's relaxation, spectra and levels, so the errors with those are untested.", "properties": {"density": {"bar": "met", "least_change_taken_as_resolved": "10%"}, "Young's modulus": {"bar": "missed, with an error in a change of 20%, against a bar of 13% and 44% for predicting no change", "least_change_taken_as_resolved": "22%"}, "refractive index": {"bar": "missed, with an error in a change of 11%, against a bar of 3.5% and 22% for predicting no change", "least_change_taken_as_resolved": "13%"}, "mean bond length": {"bar": "missed, with an error in a change of 2.7% among films, against a bar of 2% and 22% for predicting no change", "least_change_taken_as_resolved": "4%"}, "mean coordination number": {"bar": "missed, with an error in a change of 13% (15% among films), against a bar of 10% and 69% for predicting no change", "least_change_taken_as_resolved": "17%"}}, "failed": {"Tauc gap, between like materials": "an error in a change of 29%, against a bar of 9% and 24% for predicting no change"}}, "atoms_in_the_cell": {"Sb": 52, "Te": 48}, "density_g_per_cm3": 6.014, "mean_coordination": 2.74, "mean_bond_length_angstrom": 2.901, "formation_energy_ev_per_atom": 0.031, "refractive_index": 5.48, "tauc_gap_ev": 0.277, "hse06_gap_between_levels_at_gamma_ev": 0.471, "failures": ["It gave no response to a field. As VASP had left it, its gap in r²SCAN is under 0.25 eV, which is too narrow for a finite field.", "It gave no elastic constants. They came out unstable, which this method's noise can cause."], "structure_from_the_learned_potential": {"cubic_cell_side_angstrom": 14.88, "positions_angstrom": {"Sb": [[1.972, 13.188, 1.739], [4.92, 4.05, 4.565], [13.813, 3.847, 0.902], [8.289, 12.404, 0.74], [2.155, 3.452, 1.613], [13.231, 5.803, 5.649], [5.512, 3.677, 13.95], [0.606, 4.182, 4.69], [8.254, 1.905, 4.752], [6.55, 14.641, 3.512], [13.745, 12.341, 5.645], [10.136, 4.222, 5.515], [7.83, 3.356, 2.299], [11.59, 14.757, 6.795], [12.775, 13.117, 2.859], [14.514, 11.871, 8.565], [1.218, 11.558, 14.227], [0.053, 0.201, 2.822], [10.917, 0.289, 3.876], [8.138, 0.916, 8.779], [7.553, 6.887, 10.899], [8.623, 2.87, 11.962], [2.907, 8.481, 6.842], [12.297, 6.604, 2.688], [12.606, 13.725, 9.762], [9.145, 4.728, 9.585], [2.642, 2.242, 7.918], [11.725, 0.432, 13.46], [14.7, 7.591, 14.463], [3.982, 6.107, 13.521], [11.424, 9.385, 2.893], [9.947, 8.501, 5.24], [13.79, 13.349, 12.37], [5.853, 8.177, 6.711], [12.2, 10.763, 13.087], [6.594, 14.181, 12.098], [7.361, 11.033, 9.051], [6.139, 2.459, 6.701], [11.585, 6.781, 11.541], [9.996, 1.667, 1.272], [3.571, 11.877, 10.106], [1.22, 0.289, 11.617], [13.269, 4.373, 8.258], [5.349, 9.633, 10.732], [11.05, 4.317, 14.85], [5.099, 10.413, 13.812], [1.866, 3.576, 10.405], [3.27, 12.351, 4.189], [12.423, 9.767, 8.798], [14.389, 9.771, 4.416], [4.261, 14.501, 0.631], [7.746, 9.849, 3.825]], "Te": [[0.253, 6.934, 2.422], [14.155, 1.165, 14.842], [11.03, 10.85, 6.424], [3.541, 1.808, 3.543], [10.764, 2.319, 8.025], [12.437, 2.866, 3.846], [14.221, 2.137, 10.538], [6.157, 7.784, 14.456], [3.736, 13.294, 12.953], [9.39, 14.817, 11.193], [13.753, 8.65, 11.505], [8.065, 5.276, 13.492], [5.279, 14.51, 6.016], [8.858, 12.925, 3.647], [7.68, 0.447, 0.201], [1.253, 13.981, 5.405], [5.585, 2.577, 11.325], [11.778, 7.163, 14.677], [14.565, 8.17, 6.765], [2.301, 9.663, 3.849], [13.848, 10.446, 0.726], [9.028, 13.672, 7.184], [9.57, 8.705, 11.922], [8.442, 8.408, 8.404], [2.96, 2.02, 14.199], [1.814, 14.459, 8.964], [5.877, 7.678, 3.955], [2.579, 9.154, 14.679], [10.805, 11.602, 10.378], [4.669, 5.329, 10.131], [0.387, 4.894, 13.53], [11.555, 3.396, 12.262], [11.341, 6.645, 8.619], [0.991, 10.974, 11.066], [9.176, 5.685, 3.152], [3.281, 7.871, 9.723], [2.769, 11.218, 7.413], [2.88, 5.098, 6.3], [7.694, 11.587, 12.645], [3.906, 5.661, 1.534], [0.079, 2.214, 6.703], [11.154, 12.939, 0.148], [6.238, 10.973, 6.422], [7.696, 5.06, 7.116], [9.034, 9.328, 1.25], [5.452, 11.653, 1.598], [5.832, 13.958, 9.356], [0.566, 5.856, 9.339]]}}, "structure_relaxed_by_dft": {"cubic_cell_side_angstrom": 15.095, "positions_angstrom": {"Sb": [[1.849, 13.478, 1.655], [5.019, 4.116, 4.567], [13.697, 3.691, 1.091], [8.487, 12.755, 0.58], [2.101, 3.601, 1.435], [13.499, 5.905, 5.873], [5.639, 3.752, 14.026], [0.674, 4.278, 4.87], [8.461, 1.944, 4.9], [6.772, 14.809, 3.561], [14.183, 12.454, 5.832], [10.293, 4.227, 5.632], [7.879, 3.352, 2.478], [11.758, 15.015, 7.073], [13.293, 13.533, 3.238], [14.634, 11.852, 8.887], [1.259, 11.656, 14.081], [0.408, 0.283, 3.319], [11.252, 0.27, 4.2], [8.284, 0.854, 9.034], [7.645, 7.386, 10.893], [8.861, 2.927, 11.832], [3.097, 8.592, 6.983], [12.439, 6.711, 2.718], [12.794, 13.819, 9.979], [9.095, 5.132, 9.643], [2.647, 2.214, 8.214], [11.874, 0.101, 13.937], [14.936, 7.589, 14.756], [4.082, 6.169, 13.616], [11.52, 9.516, 2.875], [10.002, 8.79, 5.217], [13.862, 13.445, 12.606], [5.969, 8.427, 6.484], [12.261, 10.758, 13.117], [6.577, 14.345, 12.245], [7.387, 11.323, 8.994], [6.253, 2.499, 6.683], [11.65, 6.668, 11.87], [10.036, 1.616, 1.424], [3.456, 12.065, 10.15], [0.977, 0.374, 12.008], [13.601, 4.421, 8.434], [5.376, 9.979, 10.768], [10.971, 4.066, 0.104], [5.138, 10.529, 13.894], [2.019, 3.825, 10.611], [3.456, 12.476, 3.792], [12.323, 9.958, 8.913], [14.677, 9.912, 4.455], [4.258, 14.675, 0.539], [7.835, 10.139, 3.706]], "Te": [[0.161, 7.033, 2.556], [14.18, 1.002, 0.296], [11.286, 11.025, 6.413], [3.649, 1.989, 3.4], [11.005, 2.373, 8.216], [12.54, 2.846, 4.012], [14.564, 2.521, 11.016], [6.274, 7.888, 14.312], [3.771, 13.593, 13.023], [9.488, 14.968, 11.403], [13.801, 8.495, 11.738], [8.178, 5.184, 13.495], [5.438, 14.835, 6.007], [9.039, 13.117, 3.638], [7.909, 0.488, 15.047], [1.548, 13.956, 5.589], [5.678, 2.668, 11.419], [12.072, 7.223, 14.982], [14.648, 8.345, 6.817], [2.398, 9.822, 3.97], [14.078, 10.575, 0.321], [9.114, 14.022, 7.198], [9.705, 8.594, 12.559], [8.819, 8.888, 8.705], [2.973, 2.067, 14.308], [1.578, 14.813, 9.317], [5.785, 8.129, 3.701], [2.632, 9.361, 14.882], [10.768, 11.889, 10.437], [4.949, 5.414, 10.281], [0.264, 4.788, 14.057], [11.682, 3.155, 12.67], [11.426, 6.604, 8.864], [1.078, 10.684, 11.234], [9.188, 5.68, 3.313], [3.551, 7.99, 9.826], [2.8, 11.334, 7.534], [2.981, 5.141, 6.352], [7.789, 11.804, 12.838], [3.889, 5.761, 1.395], [0.161, 2.27, 6.871], [11.325, 12.757, 0.327], [6.356, 11.227, 6.344], [7.885, 5.24, 7.133], [9.18, 9.434, 1.219], [5.439, 11.929, 1.46], [5.83, 14.243, 9.496], [0.766, 5.965, 9.284]]}}, "structure_as_vasp_had_left_it": {"cubic_cell_side_angstrom": 15.102, "positions_angstrom": {"Sb": [[1.852, 13.474, 1.657], [5.016, 4.115, 4.568], [13.724, 3.702, 1.087], [8.486, 12.74, 0.59], [2.113, 3.604, 1.424], [13.474, 5.909, 5.888], [5.644, 3.75, 14.033], [0.635, 4.272, 4.858], [8.464, 1.942, 4.895], [6.761, 14.822, 3.554], [14.181, 12.454, 5.825], [10.299, 4.229, 5.639], [7.889, 3.361, 2.468], [11.784, 15.034, 7.083], [13.292, 13.535, 3.224], [14.647, 11.866, 8.883], [1.251, 11.663, 14.104], [0.408, 0.282, 3.318], [11.25, 0.272, 4.198], [8.287, 0.86, 9.04], [7.637, 7.409, 10.914], [8.868, 2.932, 11.839], [3.102, 8.58, 6.979], [12.439, 6.706, 2.742], [12.802, 13.835, 9.986], [9.091, 5.145, 9.653], [2.652, 2.235, 8.191], [11.871, 0.121, 13.94], [14.94, 7.612, 14.77], [4.08, 6.167, 13.597], [11.525, 9.523, 2.884], [9.996, 8.79, 5.229], [13.873, 13.455, 12.622], [5.993, 8.428, 6.501], [12.261, 10.772, 13.118], [6.573, 14.365, 12.257], [7.404, 11.355, 8.996], [6.253, 2.495, 6.693], [11.654, 6.669, 11.897], [10.051, 1.606, 1.424], [3.448, 12.083, 10.145], [0.995, 0.372, 12.023], [13.597, 4.418, 8.453], [5.38, 9.992, 10.765], [10.987, 4.074, 0.102], [5.135, 10.531, 13.868], [2.029, 3.831, 10.609], [3.467, 12.472, 3.798], [12.345, 9.954, 8.919], [14.679, 9.904, 4.444], [4.278, 14.657, 0.542], [7.832, 10.155, 3.716]], "Te": [[0.165, 7.028, 2.57], [14.194, 1.004, 0.293], [11.297, 11.028, 6.417], [3.658, 1.978, 3.392], [11.002, 2.384, 8.231], [12.546, 2.854, 4.0], [14.582, 2.525, 11.024], [6.28, 7.889, 14.289], [3.763, 13.581, 13.024], [9.487, 14.977, 11.425], [13.817, 8.495, 11.752], [8.192, 5.194, 13.511], [5.437, 14.838, 6.015], [9.04, 13.123, 3.638], [7.896, 0.476, 15.079], [1.549, 13.953, 5.592], [5.699, 2.671, 11.417], [12.063, 7.203, 15.002], [14.668, 8.343, 6.819], [2.402, 9.81, 3.962], [14.07, 10.573, 0.341], [9.136, 14.025, 7.21], [9.716, 8.612, 12.582], [8.826, 8.903, 8.719], [2.992, 2.061, 14.303], [1.591, 14.824, 9.323], [5.783, 8.134, 3.711], [2.625, 9.344, 14.87], [10.779, 11.889, 10.445], [4.95, 5.446, 10.284], [0.294, 4.802, 14.064], [11.706, 3.162, 12.67], [11.431, 6.612, 8.876], [1.068, 10.698, 11.239], [9.202, 5.696, 3.32], [3.528, 8.004, 9.839], [2.786, 11.326, 7.527], [2.96, 5.126, 6.352], [7.783, 11.809, 12.838], [3.928, 5.75, 1.381], [0.145, 2.263, 6.872], [11.328, 12.763, 0.32], [6.351, 11.24, 6.347], [7.887, 5.247, 7.132], [9.177, 9.437, 1.223], [5.433, 11.922, 1.456], [5.833, 14.249, 9.498], [0.76, 5.975, 9.293]]}}, "run_times": ["melt and quench on a learned NEP in LAMMPS, and an anneal on PET-MAD-S 1.6, 6 runs (100 atoms): 1,256 to 1,446 s each on 4 vCPUs (AMD EPYC, Intel Xeon).", "r²SCAN+rVV10 relaxation in our DFT code, 6 runs (100 atoms): 59 to 474 s each on 8 vCPUs (AMD EPYC, Intel Xeon).", "r²SCAN optical spectrum and HSE06 levels in our DFT code, 6 runs (100 atoms): 127 to 314 s each on 16 vCPUs (AMD EPYC, Intel Xeon)."]}